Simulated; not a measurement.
{"formula": "RbK(OH)Cl", "space_group": "P2_1/m", "property": "relaxed structure and formation energy", "method": {"name": "r²SCAN", "program": "dft", "known_error": "On oxides and halides in our tests, it missed measured formation enthalpies by 0.07 eV per atom and volumes by 1% on average. Its competing phases and elements may have used any of our builds. Put on one zero, their energies agreed within 0.13 meV per atom in nine of ten, but about one magnetic run in fifty ended in another state."}, "notes": ["A learned potential took the relaxation's first steps, and DFT finished it. No distortion of lower symmetry was looked for, except any that an order of spins or orbitals brings, so the crystal may be unstable against one.", "The hull is built from a list of measured and predicted phases of these elements, in the same method. Most of those were relaxed by a learned potential and then loosely by DFT, which in a few left the potential's cell as it was.", "The formation energy leaves out zero-point energy, which matters with so much hydrogen.", "Our list of phases has no other structure of this formula, so none was compared.", "The gap in r²SCAN is typically 20 to 30% too narrow, by our tests."], "values": {"formation_energy_eV_per_atom": -1.735, "energy_above_hull_meV_per_atom": 19, "cohesive_energy_eV_per_atom": 3.35, "band_gap_eV": 4.43, "gap_is_direct": false, "least_direct_gap_eV": 4.45, "density_g_per_cm3": 2.63, "volume_Å3_per_atom": 22.37, "magnetic_order": "none", "dimensions_of_bonding": 3, "is_polar": false, "nearest_neighbours_Å": {"O–H": 0.96, "Rb–O": 2.68, "K–O": 2.78, "H–Cl": 2.99}, "neighbours": {"Rb": "3 O (1 at 2.68 and 2 at 2.90 Å) and 3 Cl (2 at 3.32 and 1 at 3.65 Å)", "K": "2 O at 2.78 Å (102° apart) and 4 Cl (2 at 3.18, 1 at 3.24 and 1 at 3.25 Å) [KO₂Cl₄ octahedron, angles 76 to 102°]", "O": "1 H at 0.96 Å, 3 Rb (1 at 2.68 and 2 at 2.90 Å) and 2 K at 2.78 Å", "H": "1 O at 0.96 Å, facing 2 Cl at 2.99 Å (O–H···Cl 134°, beyond van der Waals contact)", "Cl": "2 H at 2.99 Å (bonded to other atoms), 4 K (2 at 3.18, 1 at 3.24 and 1 at 3.25 Å) and 3 Rb (2 at 3.32 and 1 at 3.65 Å)"}, "shortest_distances_of_other_pairs_Å": {"Rb–K": 3.67, "Rb–Rb": 3.9}, "lowest_mixture_of_other_formulas": [{"formula": "KOH", "space_group": "P2_1/c", "share_of_atoms": 0.6, "formation_energy_eV_per_atom": -1.441, "structure_is_from": "the Materials Project"}, {"formula": "RbCl", "space_group": "Fm-3m", "share_of_atoms": 0.4, "formation_energy_eV_per_atom": -2.225, "structure_is_from": "the Materials Project"}], "energy_above_that_mixture_meV_per_atom": 19}, "structure": {"cell": {"a": 6.412, "b": 4.323, "c": 8.399, "beta": 106.09}, "sites": [["Rb", "2e", 0.2298, 0.25, 0.4534], ["K", "2e", 0.2106, 0.25, 0.8863], ["O", "2e", 0.7979, 0.25, 0.3234], ["H", "2e", 0.6432, 0.25, 0.2735], ["Cl", "2e", 0.6892, 0.25, 0.8242]], "relaxed_in": "r²SCAN", "before_relaxation": {"source": "a calculated one from the Open Quantum Materials Database", "space_group": "P2_1/m", "cell": {"a": 6.488, "b": 4.273, "c": 8.367, "beta": 107.33}, "sites": [["Rb", "2e", 0.2278, 0.25, 0.4567], ["K", "2e", 0.2108, 0.25, 0.8955], ["O", "2e", 0.8005, 0.25, 0.314], ["H", "2e", 0.6433, 0.25, 0.2724], ["Cl", "2e", 0.6843, 0.25, 0.817]]}}, "notes_on_the_results": {"notes": ["The formation energy is relative to bcc Rb, bcc K, O₂ molecules, H₂ molecules and Cl₂ molecules.", "No moments survive from a start with parallel spins.", "The band gap is indirect, from the zone-boundary point k = (0.5, 0.5, −0.5) to Γ. The least direct gap lies at Γ. Here k is in the reciprocal axes of the conventional cell."]}, "run_times": {"relaxation_and_ground_state": ["The learned potential PET-MAD, first guess at the structure, which DFT may not use (10 atoms): 13 s on 4 vCPUs (AMD EPYC).", "r²SCAN single point, 2 runs (10 atoms): 13 s (50 k-points, spin-polarised) and 16 s (168 k-points) on 4 vCPUs (Intel Xeon).", "r²SCAN relaxation (10 atoms, 50 k-points, 4 steps): 16 s on 4 vCPUs (Intel Xeon).", "r²SCAN single point with band energies (10 atoms, 50 k-points, bands at 108 k-points): 4 s on 16 vCPUs (AMD EPYC).", "r²SCAN single point with band energies (10 atoms, 50 k-points, bands at 36 k-points): 11 s on 4 vCPUs (Intel Xeon).", "Together these used 5.7 vCPU-minutes."]}}